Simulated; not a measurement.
{"formula": "LaMg6Ag2", "space_group": "P4/mmm", "property": "electric field gradients and quadrupole couplings", "method": {"name": "r²SCAN", "program": "dft", "known_error": "In our tests on 74 crystals, 83 quadrupole couplings of various elements lay typically 10% from the measured ones, and within 25% four times in five, though small ones can be far off."}, "notes": ["The gradients are for atoms at rest. Vzz is the tensor's principal value of largest size. A coupling is the size of eQVzz/h, for the isotope's tabulated quadrupole moment Q (Stone, IAEA, INDC(NDS)-0833, 2021). A site's number counts its element's sites in the structure's order."], "caution": "Some of these results are doubtful; see the notes after them.", "values": {"sites": {"La": {"Vzz_1e21_V_per_m2": 5.3, "asymmetry": 0.0, "Vzz_axis": "along c", "isotope": "139La", "quadrupole_coupling_size_MHz": 26.4, "highest_NQR_line_MHz": 5.66}, "Mg1": {"Vzz_1e21_V_per_m2": -0.17, "asymmetry": 0.0, "isotope": "25Mg", "quadrupole_coupling_size_MHz": 0.797, "highest_NQR_line_MHz": 0.239}, "Mg2": {"Vzz_1e21_V_per_m2": 0.13, "asymmetry": 0.0, "isotope": "25Mg", "quadrupole_coupling_size_MHz": 0.644, "highest_NQR_line_MHz": 0.193}, "Mg3": {"Vzz_1e21_V_per_m2": 0.55, "asymmetry": 0.27, "isotope": "25Mg", "quadrupole_coupling_size_MHz": 2.66, "highest_NQR_line_MHz": 0.786}, "Ag": {"Vzz_1e21_V_per_m2": -3.01, "asymmetry": 0.0}}}, "structure": {"cell": {"a": 4.456, "c": 10.602}, "sites": [["La", "1a", 0, 0, 0], ["Mg", "1b", 0, 0, 0.5], ["Mg", "1d", 0.5, 0.5, 0.5], ["Mg", "4i", 0, 0.5, 0.285], ["Ag", "2h", 0.5, 0.5, 0.1289]], "relaxed_in": "r²SCAN", "starting_structure": "a calculated one from the Alexandria database"}, "ground_state": {"method": "r²SCAN", "program": "dft", "energy_above_hull_meV_per_atom": 38, "magnetic_order": "none"}, "notes_on_the_results": {"notes": ["At Mg1, Mg2, Mg3 and Ag, a coarser mesh of k-points may change the gradient by up to a quarter, or by 0.04 × 10²¹ V/m² where it is small."]}, "run_times": {"this_property": ["r²SCAN single point with electric field gradients (9 atoms, 1,960 k-points): 13 s on 16 vCPUs (AMD EPYC).", "r²SCAN single point with electric field gradients (9 atoms, 864 k-points): 20 s on 4 vCPUs (AMD EPYC).", "Together these used 4.8 vCPU-minutes."]}}